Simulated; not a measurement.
{"formula": "Zr2S3", "space_group": "P2_1/m", "property": "Bader charges", "method": {"name": "r²SCAN, with Bader's analysis of the density", "program": "our DFT code", "known_error": "In our tests on over 100 crystals, our DFT code's and VASP's mean charges of an element differed by 0.01 e in the median, and by about 0.3 e at most, in perchlorates, where our DFT code's match a calculation with all the electrons."}, "notes": ["Sites are numbered by element in the order of the structure's list, and are given only where an element's atoms differ by 0.05 e or more.", "A Bader charge is not an oxidation state: in a salt it's usually smaller, and in an alloy it also counts how the atoms share the space.", "Our own script averages the atoms' charges, and gives any maximum of the density on a bond between two like atoms of a non-metal or metalloid to those atoms.", "Electrons between the atoms, as in an electride, count as an atom's unless the density has a maximum there."], "caution": "The crystal's structure or ground state is in some doubt; see the notes after the results.", "structure": {"cell": {"a": 6.403, "b": 3.666, "c": 9.291, "beta": 102.79}, "sites": [["Zr", "2e", 0.1425, 0.25, 0.1545], ["Zr", "2e", 0.2702, 0.25, 0.505], ["S", "2e", 0.5233, 0.25, 0.3249], ["S", "2e", 0.7559, 0.25, 0.0049], ["S", "2e", 0.9626, 0.25, 0.6625]], "relaxed_in": "r²SCAN", "starting_structure": "a calculated one from the Alexandria database"}, "values": {"mean_charges_e": {"Zr": 1.89, "S": -1.26}, "charges_of_unlike_sites_e": {"Zr1": 1.96, "Zr2": 1.82, "S1": -1.28, "S2": -1.13, "S3": -1.37}, "mean_basin_volumes_Å3": {"Zr": 13.4, "S": 26.5}}, "ground_state": {"method": "r²SCAN", "program": "our DFT code", "energy_above_hull_meV_per_atom": 53, "magnetic_order": "none"}, "notes_on_the_results": {"notes": ["The remaining notes are on the crystal's structure and ground state.", "The crystal lies 53 meV per atom above another structure of this formula, one built by analogy with a form of Zr₂Se₃, in space group C2/m.", "The ground state's bands, in r²SCAN, touch or overlap only slightly, and that functional can close a real gap."]}, "run_times": {"this_property": ["Our DFT code, r²SCAN single point with Bader charges (10 atoms, 432 k-points): 15 s on 16 vCPUs (AMD EPYC)."]}}